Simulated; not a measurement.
{"subject": "Diffusion of Ir along the coincidence interface of Mo(001) with TiN(001)", "series": ["Solutes and the host's own atoms diffusing along the coincidence interface of Mo(001) with TiN(001), in which the moving element changes", "Diffusion of Ir along interfaces of Mo (bcc), in which the liner or cap changes"], "method": "Plane-wave PAW r²SCAN, at a cutoff of 570 eV, with no spin–orbit coupling, zero-point energy, tunnelling or entropy. The periodic cell has 146 sites and one defect, 8.9 Å from its images. Its size is fixed, as are the atoms at its second interface, 15.0 Å away through the Mo and 8.6 Å on the other side. The perfect crystal's cell has 128 sites, and meshes that are about as dense. A learned potential proposed the defect's forms and the hops between them, some of several atoms at once, from 4.5 Å into the Mo, where heights are negative, to 1.0 Å beyond the interface. The guest wasn't tried on the sites of the TiN or inside that, where it may lie lower. An optimiser of ours then relaxed on r²SCAN's forces the forms that might be lowest, and the forms and saddles of the lowest routes, aiming at 0.03 eV/Å, on 5 k-points and with a Gaussian smearing of 0.25 eV. Those runs had no spin. It passed by those of the host's hops that the potential, corrected by the case's DFT results, put about 0.3 eV or more under their route's top. Hops in which atoms pass from site to site in a ring round the cell were left out. Each relaxed hop was traced from end to end, in steps that move no atom by more than about 1 Å, so a short one may have no points but its ends and its top. No frequencies were calculated. Each energy is a single point on 33 k-points, with a search for lower electronic states, extrapolated from a smearing of 0.15 eV. There the program solves a few k-points and interpolates to the rest, and the search's trials take a coarser mesh. The other methods are such single points on r²SCAN's deciding structures, on 33 k-points, scaled to their own volume of Mo: PBEsol (480 eV, lengths × 0.9932) and RPBE (480 eV, lengths × 1.008). Lengths, charges and moments are r²SCAN's. A route is a chain of hops that carries Ir on without end, at least partly along the named direction, and its migration barrier is its highest point over that defect's lowest form. A guest and its vacancy or extra atom travel together, within about half the cell's width, so routes on which they part are left out. Each activation energy counts from the lowest state in its own cell, so where the interface binds the mover it can have a higher one than the crystal and still carry more. An activation energy adds the cost of forming that defect from the lowest state of Ir in the same cell, with the host's atoms taken from or given to the perfect crystal.", "known_errors": "In random cases without a gap, a second search, twice as hard and on another potential, changed the easiest direction's value by 0.03 eV on average (2% of the mean value), and by over 0.1 eV in 4 of 32, and the other direction's by 0.02 eV on average (1% of the mean value), and by over 0.1 eV in 3 of 32. In tests, mostly of metals' grain boundaries, a new search in a cell of about twice the area changed the easiest direction's value by 0.15 eV on average (8% of the mean value), and by over 0.1 eV in 7 of 12, and the other direction's by 0.13 eV on average (6% of the mean value), and by over 0.1 eV in 3 of 11. One ordered boundary or interface at 0 K isn't a real one, which is more disordered and has many routes.", "lab_check": "This sort missed its lab check, of activation energies along wires' interfaces. Differences between liners or caps were off by 0.39 eV, or 128% of their measured size. Real liners and caps are often amorphous, and ours are crystals.", "clean_interface": {"method": "r²SCAN", "surface_cells_of_wire_and_partner": [8, 9], "angle_between_their_shortest_lattice_vectors_deg": 45.0, "wire_strain_percent": 0, "partner_principal_strains_percent": [-0.7, -0.7], "wire_thickness_A": 15.0, "partner_thickness_A": 8.7, "wire_atoms_in_a_full_layer": 8, "wire_atoms_added_at_the_interface": 2, "wires_outer_layers": [{"atoms": 10, "spacing_from_the_partners_first_layer_A": 2.23}], "pairs_across_the_interface": {"Mo-N": {"shortest_A": 2.03, "within_2.7_A": {"pairs_per_nm2": 11.3, "mean_A": 2.19}}, "Mo-Ti": {"shortest_A": 2.56, "within_3.77_A": {"pairs_per_nm2": 46.6, "mean_A": 3.04}}}, "work_of_separation_J_m2": 2.38, "parted_face": "The faces keep the interface's own arrangement or number of atoms, so they aren't both perfect.", "work_of_adhesion_against_a_perfect_face_J_m2": 2.26, "work_of_parting_one_layer_within_the_wire_J_m2": 4.89, "found_by": "learned potentials' searches over translations and the number of the wire's atoms, with the lowest forms relaxed in r²SCAN. The orientation and termination were chosen, and the interface was kept sharp."}, "in_the_perfect_crystal": [{"defect": "Ir on a site", "searched": {"PET-MAD": {"starts": 5, "forms": 1}, "r²SCAN": {"forms": 1}}, "forms": [{"form": "A", "Ir": {"neighbours_A": {"Mo": [2.76, 2.76, 2.76, 2.76, 2.76, 2.76, 2.76, 2.76, 3.1, 3.11, 3.11, 3.11, 3.11, 3.11]}, "next_atom_beyond_those_A": 4.45, "Voronoi_volume_A3": 15.9, "from_the_nearest_Mo_site_A": 0.0, "Bader_charge_e": -1.39}, "over_the_lowest_form_eV": {"r²SCAN": 0.0}}], "lowest_form_over_the_lowest_state_of_Ir_here_eV": {"r²SCAN": 0.0, "PBEsol": 0.0, "RPBE": 0.0}}, {"defect": "Ir in place of Mo, with one Mo vacancy", "searched": {"PET-MAD": {"starts": 25, "forms": 5, "paths": 10}, "r²SCAN": {"forms": 2, "paths": 2, "further_tops_looked_at": 1}}, "forms": [{"form": "A", "Ir": {"neighbours_A": {"Mo": [2.73, 2.73, 2.73, 2.73, 2.75, 2.75, 2.75, 3.09, 3.09, 3.09, 3.13, 3.13, 3.13]}, "next_atom_beyond_those_A": 4.43, "Voronoi_volume_A3": 17.1, "from_the_nearest_Mo_site_A": 0.01, "Bader_charge_e": -1.34}, "emptiest_Mo_site_before_it_was_emptied": {"neighbours_A": {"Mo": [2.73, 2.73, 2.73, 2.73, 2.73, 2.73, 2.73, 2.73, 3.15, 3.15, 3.15, 3.15, 3.15, 3.15]}, "next_atom_beyond_those_A": 4.46, "Voronoi_volume_A3": 15.6}, "nearest_atom_to_that_site_now_A": 2.67, "Ir_to_that_A": 2.72, "over_the_lowest_form_eV": {"r²SCAN": 0.0}}, {"form": "B", "Ir": {"neighbours_A": {"Mo": [2.72, 2.72, 2.72, 2.72, 2.78, 2.78, 2.78, 2.78, 3.1, 3.11, 3.11, 3.11, 3.17]}, "next_atom_beyond_those_A": 4.39, "Voronoi_volume_A3": 16.1, "from_the_nearest_Mo_site_A": 0.04, "Bader_charge_e": -1.44}, "emptiest_Mo_site_before_it_was_emptied": {"neighbours_A": {"Mo": [2.73, 2.73, 2.73, 2.73, 2.73, 2.73, 2.73, 2.73, 3.15, 3.15, 3.15, 3.15, 3.15, 3.15]}, "next_atom_beyond_those_A": 4.46, "Voronoi_volume_A3": 15.6}, "nearest_atom_to_that_site_now_A": 2.71, "Ir_to_that_A": 3.11, "over_the_lowest_form_eV": {"r²SCAN": 0.31}}], "lowest_form_over_the_lowest_state_of_Ir_here_eV": {"r²SCAN": 2.52, "PBEsol": 2.48, "RPBE": 2.27}, "main_hops": [{"hop": 1, "between_forms": ["A", "A"], "atoms_that_move_A": [["Ir", 2.71]], "Ir_at_the_top": {"neighbours_A": {"Mo": [2.66, 2.66, 2.66, 2.66, 2.66, 2.66]}, "next_atom_beyond_those_A": 3.35, "Voronoi_volume_A3": 19.0, "Bader_charge_e": -1.11}, "top_over_its_two_ends_eV": {"r²SCAN": [1.16, 1.16]}, "top_over_the_lowest_form_eV": {"r²SCAN": 1.16}}, {"hop": 2, "between_forms": ["A", "B"], "atoms_that_move_A": [["Mo", 2.66]], "Mo_at_the_top": {"neighbours_A": {"Mo": [2.65, 2.65, 2.65, 2.65, 2.73], "Ir": [2.65]}, "next_atom_beyond_those_A": 3.26, "Voronoi_volume_A3": 19.2, "Bader_charge_e": 0.27}, "top_over_its_two_ends_eV": {"r²SCAN": [1.26, 0.95]}, "top_over_the_lowest_form_eV": {"r²SCAN": 1.26}}], "lowest_route_in_any_direction": {"hops_in_a_repeat": 5, "repeat_A": 2.74, "highest_hop": 2, "migration_barrier_eV": {"r²SCAN": 1.26, "PBEsol": 1.14, "RPBE": 1.09}}}, {"defect": "Ir as an interstitial, or on a site beside an interstitial Mo atom", "not_calculated": "The learned potential put this defect's forms, and any routes that it found, over 1 eV above another's."}], "at_the_interface": [{"defect": "Ir on a site", "searched": {"PET-MAD": {"starts": 29, "forms": 14}, "r²SCAN": {"forms": 1}}, "forms": [{"form": "A", "Ir": {"height_A": -1.7, "neighbours_A": {"Ti": [2.42], "Mo": [2.65, 2.65, 2.65, 2.65, 2.81, 2.81, 2.81, 2.81, 2.83]}, "next_atom_beyond_those_A": 3.42, "Voronoi_volume_A3": 15.1, "from_the_nearest_Mo_site_A": 0.13, "Bader_charge_e": -1.5}, "over_the_lowest_form_eV": {"r²SCAN": 0.0}}], "lowest_form_over_the_lowest_state_of_Ir_here_eV": {"r²SCAN": 0.0, "PBEsol": 0.0, "RPBE": 0.0}}, {"defect": "Ir in place of Mo, with one Mo vacancy", "searched": {"PET-MAD": {"starts": 197, "forms": 218, "paths": 735}, "r²SCAN": {"forms": 17, "paths": 12, "further_tops_looked_at": 25}}, "forms": [{"form": "A", "Ir": {"height_A": -1.66, "neighbours_A": {"Ti": [2.41], "Mo": [2.6, 2.6, 2.62, 2.62, 2.84, 2.84, 2.86, 2.86, 2.86]}, "next_atom_beyond_those_A": 3.38, "Voronoi_volume_A3": 15.2, "from_the_nearest_Mo_site_A": 0.16, "Bader_charge_e": -1.44}, "emptiest_Mo_site_before_it_was_emptied": {"height_A": -0.82, "neighbours_A": {"N": [2.04]}, "next_atom_beyond_those_A": 2.52, "Voronoi_volume_A3": 15.1}, "nearest_atom_to_that_site_now_A": 1.53, "Ir_to_that_A": 4.72, "host_atoms_well_off_their_sites": 1, "over_the_lowest_form_eV": {"r²SCAN": 0.0}}, {"form": "B", "Ir": {"height_A": -1.73, "neighbours_A": {"Ti": [2.45], "Mo": [2.61, 2.61, 2.66, 2.66, 2.78, 2.81, 2.81, 2.87]}, "next_atom_beyond_those_A": 3.44, "Voronoi_volume_A3": 16.3, "from_the_nearest_Mo_site_A": 0.12, "Bader_charge_e": -1.48}, "emptiest_Mo_site_before_it_was_emptied": {"height_A": -1.19, "neighbours_A": {"N": [2.32], "Mo": [2.6, 2.6, 2.67, 2.67, 2.86], "Ti": [2.77]}, "next_atom_beyond_those_A": 3.14, "Voronoi_volume_A3": 16.3}, "nearest_atom_to_that_site_now_A": 2.47, "Ir_to_that_A": 2.77, "over_the_lowest_form_eV": {"r²SCAN": 1.29}}, {"form": "C", "Ir": {"height_A": -0.87, "neighbours_A": {"N": [2.08]}, "next_atom_beyond_those_A": 2.59, "Voronoi_volume_A3": 17.3, "from_the_nearest_Mo_site_A": 0.69, "Bader_charge_e": -1.07}, "emptiest_Mo_site_before_it_was_emptied": {"height_A": -1.83, "neighbours_A": {"Ti": [2.56], "Mo": [2.6, 2.61, 2.61, 2.61, 2.74, 2.86, 2.86, 2.86, 2.86]}, "next_atom_beyond_those_A": 3.54, "Voronoi_volume_A3": 15.3}, "nearest_atom_to_that_site_now_A": 2.37, "Ir_to_that_A": 2.37, "over_the_lowest_form_eV": {"r²SCAN": 1.87}}], "lowest_form_over_the_lowest_state_of_Ir_here_eV": {"r²SCAN": 0.74, "PBEsol": 0.84, "RPBE": 0.63}, "main_hops": [{"hop": 1, "between_forms": ["one that isn't listed", "one that isn't listed"], "atoms_that_move_A": [["Mo", 2.17], ["Mo", 1.66]], "Mo_at_the_top": {"height_A": -1.59, "neighbours_A": {"Ir": [2.5], "Mo": [2.58, 2.63, 2.76, 2.88, 3.13], "N": [2.77], "Ti": [3.18]}, "next_atom_beyond_those_A": 3.41, "Voronoi_volume_A3": 19.0, "Bader_charge_e": 0.28}, "top_over_the_lowest_form_eV": {"r²SCAN": 3.23}}, {"hop": 2, "between_forms": ["C", "B"], "atoms_that_move_A": [["Ir", 2.27]], "Ir_at_the_top": {"height_A": -1.17, "neighbours_A": {"N": [2.38], "Ti": [2.53], "Mo": [2.54, 2.54]}, "next_atom_beyond_those_A": 2.95, "Voronoi_volume_A3": 18.5, "Bader_charge_e": -1.01}, "top_over_its_two_ends_eV": {"r²SCAN": [1.38, 1.96]}, "top_over_the_lowest_form_eV": {"r²SCAN": 3.25}}], "lowest_route_along_[010]": {"hops_in_a_repeat": 18, "repeat_A": {"[010]": 6.3, "[-100]": 6.3}, "highest_hop": 2, "migration_barrier_eV": {"r²SCAN": 3.25, "PBEsol": 3.1, "RPBE": 2.96}}, "lowest_route_along_[-100]": {"hops_in_a_repeat": 18, "repeat_A": {"[010]": 6.3, "[-100]": 6.3}, "highest_hop": 2, "migration_barrier_eV": {"r²SCAN": 3.25, "PBEsol": 3.1, "RPBE": 2.96}}}, {"defect": "Ir as an interstitial, or on a site beside an interstitial Mo atom", "searched": {"PET-MAD": {"starts": 263, "forms": 161, "paths": 1069}, "r²SCAN": {"forms": 24, "paths": 10, "further_tops_looked_at": 11}}, "forms": [{"form": "A", "Ir": {"height_A": -1.89, "neighbours_A": {"Mo": [2.43, 2.56, 2.57, 2.68, 2.7, 2.76, 2.77, 2.78, 2.78], "Ti": [2.94]}, "next_atom_beyond_those_A": 3.51, "Voronoi_volume_A3": 14.9, "from_the_nearest_Mo_site_A": 0.2, "Bader_charge_e": -1.47}, "Mo_atom_farthest_off_a_site": {"height_A": -1.95, "neighbours_A": {"Mo": [2.33, 2.43, 2.44, 2.57, 2.57, 2.76, 2.82, 2.85, 2.85], "Ti": [3.08]}, "next_atom_beyond_those_A": 3.73, "Voronoi_volume_A3": 13.7, "from_the_nearest_Mo_site_A": 1.3}, "Ir_to_that_A": 4.04, "host_atoms_well_off_their_sites": 2, "over_the_lowest_form_eV": {"r²SCAN": 0.0}}, {"form": "B", "Ir": {"height_A": -1.89, "neighbours_A": {"Mo": [2.42, 2.57, 2.57, 2.68, 2.7, 2.77, 2.77, 2.78, 2.78], "Ti": [2.94]}, "next_atom_beyond_those_A": 3.53, "Voronoi_volume_A3": 14.9, "from_the_nearest_Mo_site_A": 0.18, "Bader_charge_e": -1.48}, "Mo_atom_farthest_off_a_site": {"height_A": -1.95, "neighbours_A": {"Mo": [2.34, 2.43, 2.43, 2.57, 2.57, 2.75, 2.82, 2.85, 2.86], "Ti": [3.08]}, "next_atom_beyond_those_A": 3.73, "Voronoi_volume_A3": 13.8, "from_the_nearest_Mo_site_A": 1.33}, "Ir_to_that_A": 4.05, "host_atoms_well_off_their_sites": 2, "over_the_lowest_form_eV": {"r²SCAN": 0.03}}, {"form": "C", "Ir": {"height_A": -2.07, "neighbours_A": {"Mo": [2.41, 2.48, 2.48, 2.64, 2.64, 2.67, 2.7, 2.88, 2.88], "Ti": [3.15]}, "next_atom_beyond_those_A": 3.55, "Voronoi_volume_A3": 14.2, "from_the_nearest_Mo_site_A": 1.47, "Bader_charge_e": -1.54}, "host_atoms_well_off_their_sites": 1, "over_the_lowest_form_eV": {"r²SCAN": 0.63}}, {"form": "D", "Ir": {"height_A": -0.56, "neighbours_A": {"N": [1.98]}, "next_atom_beyond_those_A": 2.42, "Voronoi_volume_A3": 13.5, "from_the_nearest_Mo_site_A": 0.66, "Bader_charge_e": -1.22}, "Mo_atom_farthest_off_a_site": {"height_A": -1.86, "neighbours_A": {"Mo": [2.37, 2.47, 2.59, 2.73, 2.76, 2.85, 2.89, 2.94], "Ir": [2.42], "Ti": [3.06]}, "next_atom_beyond_those_A": 3.47, "Voronoi_volume_A3": 14.7, "from_the_nearest_Mo_site_A": 1.71}, "Ir_to_that_A": 2.42, "host_atoms_well_off_their_sites": 1, "over_the_lowest_form_eV": {"r²SCAN": 1.17}}], "lowest_form_over_the_lowest_state_of_Ir_here_eV": {"r²SCAN": 2.83, "PBEsol": 2.58, "RPBE": 2.56}, "main_hops": [{"hop": 1, "between_forms": ["D", "C"], "atoms_that_move_A": [["Ir", 2.39], ["Mo", 1.74], ["Mo", 1.57]], "Ir_at_the_top": {"height_A": -1.04, "neighbours_A": {"Mo": [2.49, 2.55, 2.55, 2.56], "N": [2.56], "Ti": [2.56]}, "next_atom_beyond_those_A": 2.95, "Voronoi_volume_A3": 15.8, "Bader_charge_e": -1.21}, "top_over_its_two_ends_eV": {"r²SCAN": [0.7, 1.23]}, "top_over_the_lowest_form_eV": {"r²SCAN": 1.87}}], "lowest_route_along_[010]": {"hops_in_a_repeat": 28, "repeat_A": {"[010]": 6.3, "[-100]": 6.3}, "highest_hop": 1, "migration_barrier_eV": {"r²SCAN": 1.87, "PBEsol": 2.0, "RPBE": 1.75}}, "lowest_route_along_[-100]": {"hops_in_a_repeat": 28, "repeat_A": {"[010]": 6.3, "[-100]": 6.3}, "highest_hop": 1, "migration_barrier_eV": {"r²SCAN": 1.87, "PBEsol": 2.0, "RPBE": 1.75}}}], "result": {"in the perfect crystal": {"carried_in_r²SCAN_by": "Ir in place of Mo, with one Mo vacancy", "activation_energy_eV": {"r²SCAN": 3.78, "PBEsol": 3.62, "RPBE": 3.36}}, "along [010]": {"carried_in_r²SCAN_by": "Ir in place of Mo, with one Mo vacancy", "activation_energy_eV": {"r²SCAN": 3.99, "PBEsol": 3.95, "RPBE": 3.59}}, "along [-100]": {"carried_in_r²SCAN_by": "Ir in place of Mo, with one Mo vacancy", "activation_energy_eV": {"r²SCAN": 3.99, "PBEsol": 3.95, "RPBE": 3.59}}, "segregation_energy_eV_negative_if_bound": {"r²SCAN": -2.6, "PBEsol": -2.36, "RPBE": -2.33}, "easiest_top_over_the_lowest_state_in_the_perfect_crystal_eV": {"r²SCAN": 1.39, "PBEsol": 1.59, "RPBE": 1.25}, "easiest_direction_less_the_perfect_crystal_eV": {"r²SCAN": 0.21, "PBEsol": 0.33, "RPBE": 0.22}, "agreement": "The methods agree on the sign. In r²SCAN, PBEsol and RPBE the activation energy is higher along the interface. They span 0.12 eV, or 36% of the largest.", "with_the_segregation_energy_counted": {"about": "That difference plus the segregation energy is the change in the activation energy of the flux of Ir, while it's dilute and in equilibrium with the perfect crystal. A strongly bound one soon fills its sites, and then gains less.", "easiest_direction_less_the_perfect_crystal_eV": {"r²SCAN": -2.39, "PBEsol": -2.03, "RPBE": -2.11}, "agreement": "The methods agree on the sign. In r²SCAN, PBEsol and RPBE that flux has a lower activation energy along the interface. They span 0.36 eV, or 15% of the largest."}, "log10_rates": {"about": "The common logarithm of (kT/h) exp(−E/kT), per second, with that activation energy as E. The prefactor is assumed, and entropies and correlation are left out, so it may be off by a few powers of ten.", "at_100_C": {"easiest direction": {"r²SCAN": -41.0, "PBEsol": -40.5, "RPBE": -35.6, "spread": 5.4}, "perfect crystal": {"r²SCAN": -38.2, "PBEsol": -36.0, "RPBE": -32.5, "spread": 5.7}}, "at_400_C": {"easiest direction": {"r²SCAN": -16.7, "PBEsol": -16.4, "RPBE": -13.7, "spread": 3.0}, "perfect crystal": {"r²SCAN": -15.2, "PBEsol": -14.0, "RPBE": -12.0, "spread": 3.2}}}}, "structures": {"of": "Ir in place of Mo, with one Mo vacancy, at the interface, relaxed in r²SCAN", "cell_A": [[6.3013, 6.3013, 0.0], [-6.3013, 6.3013, 0.0], [-0.3913, -0.3913, 23.6406]], "interface_at_z_A": 11.82, "symbols": "Ti N Ti N Ti N Ti N Ti N Ti N Ti N Ti N Ti N Mo Mo Mo Mo Mo Mo Mo Mo Ti N Ti N Ti N Ti N Ti N Ti N Ti N Ti N Ti N Ti N Ti N Ti N Ti N Ti N Ti N Ti N Ti N Ti N Ti N Ti N Ti N Ti N Ti N Ti N Ti N Ti N Ti N Mo Mo Mo Mo Mo Mo Mo Mo Mo Mo Mo Mo Mo Mo Mo Mo Mo Mo Mo Mo Mo Mo Mo Mo Mo Mo Mo Mo Mo Mo Mo Mo Mo Mo Mo Mo Mo Mo Mo Mo Mo Mo Mo Mo Mo Mo Mo Mo Mo Mo Mo Mo Mo Mo Mo Mo Mo Mo Mo Mo Mo Mo Mo Mo Ir", "lowest_form_A": [[6.43, -4.07, 19.22], [6.33, -6.25, 19.46], [2.11, 0.07, 19.35], [2.19, -2.01, 19.34], [4.27, -2.09, 19.35], [4.25, -4.17, 19.46], [10.57, 0.07, 19.35], [10.54, -2.02, 19.36], [6.41, 4.2, 19.25], [6.34, 2.15, 19.35], [8.4, 2.21, 19.25], [8.48, 0.04, 19.36], [8.42, -2.08, 19.26], [2.19, 2.15, 19.35], [4.27, 2.18, 19.27], [4.27, 0.07, 19.15], [6.38, 0.07, 19.27], [6.35, -2.0, 19.35], [5.86, 5.15, 21.56], [5.78, -4.72, 21.58], [9.35, 1.66, 21.56], [2.71, -1.48, 21.5], [2.71, 1.81, 21.5], [9.28, -1.22, 21.51], [6.01, -1.49, 21.5], [6.02, 1.83, 21.51], [6.36, 2.16, 12.57], [6.38, 0.04, 12.79], [8.46, 0.06, 12.93], [8.48, -2.02, 12.94], [4.26, 4.27, 12.93], [4.23, 2.18, 12.78], [4.32, 0.12, 12.96], [4.27, -2.05, 13.01], [6.41, -2.08, 12.97], [6.36, -4.14, 12.84], [8.41, -4.09, 12.97], [2.15, 0.07, 13.01], [2.09, -2.1, 12.97], [8.48, 2.14, 12.8], [4.3, -4.19, 12.97], [10.56, 0.06, 13.01], [6.31, -6.2, 12.97], [6.34, 4.29, 12.8], [6.37, 0.08, 15.01], [6.36, -2.02, 15.05], [8.47, -2.03, 15.07], [2.17, 2.16, 15.05], [4.28, 2.17, 15.01], [4.26, 0.06, 15.02], [4.26, -2.04, 15.02], [4.25, -4.14, 15.07], [6.36, -4.14, 15.07], [0.05, 0.05, 15.07], [2.16, 0.06, 15.02], [2.16, -2.04, 15.05], [8.44, 2.16, 15.04], [8.46, 0.06, 15.03], [10.55, 0.05, 15.08], [10.56, -2.04, 15.03], [6.36, 4.24, 15.04], [6.36, 2.16, 15.0], [6.34, -2.02, 17.18], [6.36, -4.14, 17.18], [2.18, 2.14, 17.18], [2.15, 0.06, 17.2], [4.25, 0.05, 17.18], [4.26, -2.05, 17.2], [4.26, -4.16, 17.23], [10.56, 0.07, 17.23], [6.34, -6.24, 17.23], [6.36, 4.26, 17.17], [2.18, -2.02, 17.17], [8.46, 2.16, 17.17], [8.48, 0.06, 17.19], [8.46, -2.04, 17.18], [10.56, -2.01, 17.19], [4.26, 2.17, 17.16], [6.35, 2.15, 17.18], [6.37, 0.06, 17.16], [1.26, 0.19, 23.04], [7.54, -2.96, 23.02], [4.39, -2.94, 23.04], [4.39, 0.19, 22.97], [4.39, 3.32, 23.0], [10.68, 0.18, 23.2], [7.52, 0.2, 23.0], [7.53, 3.34, 23.02], [3.22, 2.16, 1.0], [9.49, -1.01, 0.99], [6.35, -0.98, 0.99], [6.35, 2.15, 0.99], [6.36, 5.29, 1.02], [6.37, -4.13, 1.01], [9.49, 2.16, 1.02], [3.21, -0.99, 1.0], [4.78, 3.72, 2.55], [11.08, 0.58, 2.63], [7.92, 0.58, 2.55], [7.93, 3.73, 2.58], [1.64, 0.58, 2.56], [7.93, -2.57, 2.58], [4.78, -2.56, 2.56], [4.78, 0.58, 2.54], [9.5, 2.16, 4.18], [3.2, -1.0, 4.17], [6.35, 5.3, 4.18], [6.35, -4.14, 4.17], [6.35, -0.99, 4.17], [6.35, 2.15, 4.16], [3.2, 2.15, 4.17], [9.5, -1.0, 4.16], [4.77, -2.56, 5.72], [4.77, 0.57, 5.75], [1.63, 0.57, 5.72], [7.93, -2.57, 5.76], [7.93, 0.58, 5.73], [7.93, 3.74, 5.76], [4.77, 3.73, 5.73], [11.08, 0.58, 5.78], [6.37, -0.99, 7.34], [6.35, 2.15, 7.3], [3.21, 2.17, 7.34], [9.5, -1.0, 7.3], [9.49, 2.13, 7.34], [3.2, -1.0, 7.34], [6.33, 5.3, 7.34], [6.35, -4.15, 7.31], [7.94, 0.56, 8.85], [8.01, 3.82, 8.99], [4.76, 3.74, 8.85], [11.05, 0.55, 9.04], [4.89, -2.69, 8.78], [4.69, 0.5, 8.99], [1.51, 0.7, 8.78], [7.94, -2.56, 9.0], [9.18, 2.1, 10.6], [2.27, -0.07, 11.02], [6.3, 4.98, 10.6], [6.34, -4.16, 10.56], [6.4, -0.64, 10.61], [3.55, 2.2, 10.6], [9.43, -1.07, 10.43], [4.13, -1.93, 11.02], [6.36, 2.16, 10.16]], "top_of_the_easiest_route_A": [[6.43, -4.07, 19.22], [6.33, -6.25, 19.46], [2.11, 0.07, 19.35], [2.19, -2.01, 19.34], [4.27, -2.09, 19.35], [4.25, -4.17, 19.46], [10.57, 0.07, 19.35], [10.54, -2.02, 19.36], [6.41, 4.2, 19.25], [6.34, 2.15, 19.35], [8.4, 2.21, 19.25], [8.48, 0.04, 19.36], [8.42, -2.08, 19.26], [2.19, 2.15, 19.35], [4.27, 2.18, 19.27], [4.27, 0.07, 19.15], [6.38, 0.07, 19.27], [6.35, -2.0, 19.35], [5.86, 5.15, 21.56], [5.78, -4.72, 21.58], [9.35, 1.66, 21.56], [2.71, -1.48, 21.5], [2.71, 1.81, 21.5], [9.28, -1.22, 21.51], [6.01, -1.49, 21.5], [6.02, 1.83, 21.51], [6.26, 2.16, 12.88], [6.3, 0.02, 12.82], [8.34, 0.15, 12.96], [8.41, -2.04, 13.02], [4.27, 4.25, 12.97], [4.2, 2.16, 12.79], [4.27, 0.07, 12.96], [4.19, -2.07, 12.96], [6.31, -2.11, 12.94], [6.31, -4.14, 12.86], [8.38, -4.14, 12.98], [2.11, 0.06, 13.02], [2.04, -2.13, 12.96], [8.37, 2.16, 12.86], [4.19, -4.14, 12.91], [10.49, 0.09, 12.97], [6.3, -6.17, 12.94], [6.29, 4.31, 12.84], [6.32, 0.06, 15.02], [6.31, -2.04, 15.05], [8.42, -2.04, 15.05], [2.12, 2.16, 15.06], [4.22, 2.16, 15.03], [4.22, 0.05, 15.03], [4.21, -2.06, 15.01], [4.21, -4.14, 15.04], [6.32, -4.14, 15.09], [0.01, 0.06, 15.07], [2.12, 0.06, 15.03], [2.11, -2.04, 15.06], [8.4, 2.16, 15.08], [8.42, 0.07, 15.06], [10.51, 0.08, 15.03], [10.52, -2.03, 15.06], [6.32, 4.27, 15.05], [6.31, 2.16, 15.01], [6.32, -2.02, 17.19], [6.34, -4.14, 17.18], [2.16, 2.14, 17.19], [2.12, 0.06, 17.2], [4.23, 0.05, 17.18], [4.24, -2.05, 17.19], [4.24, -4.16, 17.24], [10.54, 0.07, 17.21], [6.32, -6.24, 17.24], [6.34, 4.26, 17.17], [2.16, -2.02, 17.19], [8.44, 2.16, 17.18], [8.47, 0.06, 17.2], [8.44, -2.04, 17.18], [10.54, -2.01, 17.2], [4.24, 2.17, 17.17], [6.32, 2.15, 17.17], [6.35, 0.06, 17.17], [1.29, 0.19, 23.04], [7.58, -2.95, 23.0], [4.42, -2.94, 23.04], [4.42, 0.19, 22.96], [4.43, 3.33, 23.0], [10.71, 0.19, 23.19], [7.55, 0.2, 23.0], [7.56, 3.33, 23.01], [3.28, 2.16, 0.99], [9.56, -1.01, 1.0], [6.42, -0.98, 0.99], [6.41, 2.15, 1.0], [6.43, 5.3, 1.01], [6.43, -4.13, 1.0], [9.55, 2.17, 1.01], [3.27, -0.98, 1.0], [4.87, 3.73, 2.55], [11.17, 0.58, 2.6], [8.01, 0.58, 2.55], [8.02, 3.73, 2.56], [1.72, 0.58, 2.55], [8.02, -2.57, 2.54], [4.87, -2.56, 2.55], [4.87, 0.59, 2.54], [9.61, 2.16, 4.16], [3.32, -0.99, 4.17], [6.47, 5.3, 4.17], [6.48, -4.14, 4.13], [6.47, -0.98, 4.16], [6.48, 2.16, 4.2], [3.33, 2.16, 4.16], [9.62, -0.99, 4.17], [4.91, -2.55, 5.69], [4.93, 0.59, 5.75], [1.77, 0.57, 5.7], [8.08, -2.56, 5.7], [8.07, 0.59, 5.74], [8.07, 3.73, 5.74], [4.93, 3.73, 5.75], [11.21, 0.57, 5.71], [6.53, -0.93, 7.34], [6.55, 2.16, 7.44], [3.42, 2.16, 7.32], [9.68, -1.0, 7.33], [9.65, 2.16, 7.28], [3.38, -0.98, 7.34], [6.53, 5.25, 7.34], [6.51, -4.14, 7.2], [8.27, 0.48, 8.93], [8.27, 3.84, 8.94], [4.87, 3.74, 8.95], [11.37, 0.67, 8.76], [5.08, -2.65, 8.76], [4.88, 0.59, 8.95], [1.68, 0.71, 8.74], [7.98, -2.69, 8.74], [2.3, -0.08, 11.01], [6.38, 4.91, 10.67], [6.49, -4.15, 10.55], [6.39, -0.59, 10.66], [3.68, 2.16, 10.67], [10.36, -0.03, 10.9], [4.05, -1.94, 10.89], [8.61, -1.9, 11.01], [7.46, 2.16, 10.65]]}, "run_times": ["search for forms and paths on the learned potential PET-MAD, 26 runs (127 to 147 atoms): 2 to 2,035 s each on 8 vCPUs (AMD EPYC 9755).", "search for forms and paths on the learned potential PET-MAD, 2 runs (145 to 147 atoms): 8,248 to 9,026 s each on 16 vCPUs (AMD EPYC 9755).", "force constants on the learned potential PET-MAD, from which DFT's optimiser starts, 17 runs (145 to 147 atoms): 39 to 480 s each on 8 vCPUs (AMD EPYC 9755).", "r²SCAN relaxations of forms, paths and saddles in the DFT code, 25 runs (145 to 147 atoms): 23 to 323 s each on one H100.", "r²SCAN single point, with a search for lower electronic states, in the DFT code, 17 runs (127 to 147 atoms): 46 to 56 s each on one H100.", "PBEsol stresses of the perfect crystal, for its lattice, in the DFT code (1 atoms): 5 s on 16 vCPUs (AMD EPYC).", "PBEsol single point, with a search for lower electronic states, in the DFT code, 10 runs (127 to 147 atoms): 25 to 36 s each on one H100.", "RPBE stresses of the perfect crystal, for its lattice, in the DFT code (1 atoms): 4 s on 16 vCPUs (AMD EPYC).", "RPBE single point, with a search for lower electronic states, in the DFT code, 10 runs (127 to 147 atoms): 19 to 37 s each on one H100.", "PBEsol single point, with a search for lower electronic states, in the DFT code (146 atoms): 37 s on one H200.", "RPBE single point, with a search for lower electronic states, in the DFT code (146 atoms): 33 s on one H200.", "r²SCAN relaxations of forms, paths and saddles in the DFT code, 6 runs (127 to 128 atoms): 240 to 990 s each on 16 vCPUs (AMD EPYC 9755, Intel Xeon 6975P-C).", "r²SCAN single point, with a search for lower electronic states, in the DFT code (128 atoms): 310 s on 16 vCPUs (AMD EPYC).", "PBEsol single point, with a search for lower electronic states, in the DFT code (128 atoms): 217 s on 16 vCPUs (AMD EPYC).", "RPBE single point, with a search for lower electronic states, in the DFT code (128 atoms): 160 s on 16 vCPUs (AMD EPYC)."]}